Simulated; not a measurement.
{"formula": "YPdSn", "space_group": "Pnma", "property": "plasma frequency and Fermi velocity", "method": {"name": "r²SCAN", "program": "The DFT code and BoltzTraP2 26.3.1", "known_error": "In our tests on 28 metals, its plasma frequencies missed the measured ones by 13% in the median and were mostly too high, most of all in the magnets Fe and FeSn, at 1.7 and 2.6 times the measured."}, "notes": ["BoltzTraP2 interpolated the bands from 2358 irreducible k-points. The sums over the Fermi surface are at 300 K, without spin–orbit coupling. The plasma frequency is Drude's, unscreened. All electrons are taken to have one mean free path λ, which isn't calculated. Correlations that make electrons heavier are left out."], "values": {"plasma_frequency_eV": 3.8, "rms_fermi_velocity_1e5_m_per_s": 5.32, "resistivity_times_mean_free_path_1e-16_ohm_m2": 19.1, "lowest_plasma_frequency_eV": 3.48, "highest_plasma_frequency_eV": 4.33, "resistivity_times_mean_free_path_along_best_axis_1e-16_ohm_m2": 14.4, "resistivity_times_mean_free_path_along_worst_axis_1e-16_ohm_m2": 26.5}, "structure": {"cell": {"a": 7.228, "b": 4.617, "c": 7.933}, "sites": [["Y", "4c", 0.0087, 0.25, 0.2071], ["Pd", "4c", 0.2985, 0.25, 0.9167], ["Sn", "4c", 0.1959, 0.25, 0.5883]], "relaxed_in": "r²SCAN", "starting_structure": "a calculated one from the Materials Project"}, "ground_state": {"method": "r²SCAN", "program": "dft", "energy_above_hull_meV_per_atom": 0, "magnetic_order": "none"}, "notes_on_the_results": {"notes": ["The plasma frequency is 4.33 eV along b, 3.54 along a and 3.48 along c, with a root mean square of 3.80.", "The resistivity times λ is 14.4 × 10⁻¹⁶ Ω m² along b, 20.0 along a and 26.5 along c, with a harmonic mean of 19.1."]}, "run_times": {"this_property": ["r²SCAN single point with band energies, 10 runs (12 atoms, 168 k-points): from 11 s (bands at 60 k-points) to 48 s (bands at 1,179 k-points) on 16 vCPUs (AMD EPYC), summing to 3.9 min.", "BoltzTraP2, band interpolation and Boltzmann transport, 5 runs (12 atoms, 6 bands): from 4 s (60 irreducible k-points) to 43 s (2,358 irreducible k-points) on 4 vCPUs (AMD EPYC), summing to 64 s.", "Together these used 66 vCPU-minutes."]}}